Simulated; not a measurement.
{"formula": "CsDyZnTe3", "space_group": "Cmcm", "property": "refractive index and optical absorption", "method": {"name": "r²SCAN+rVV10 by independent particles, moved to HSE06's gap, without excitons, local fields, phonons or spin–orbit coupling", "program": "our DFT code"}, "notes": ["If p, d or f levels of Te form a band edge, spin–orbit coupling mixes them, which can brighten a weak or forbidden transition, though not one that parity forbids, and can shrink the spread between polarisations. The 4f electrons of Dy are held in the core, so every transition from or to them is missing, and the real crystal can absorb light below these onsets.", "The onsets share the error of HSE06's gap. In our tests on six semiconductors with 4f electrons in the core, HSE06's gap was narrower than the measured one, mostly an edge of absorption, by 0.35 eV on average and by up to 0.6.", "The remaining notes are on the crystal's structure and ground state.", "Dy is calculated as trivalent, with its 4f electrons held in the core, so their moment and levels are left out. Its PAW file is pslibrary's, regenerated with an added f projector that was set by agreement with VASP.", "The gap in r²SCAN+rVV10 is typically 20 to 30% too narrow, by our tests.", "With spin–orbit coupling a gap in r²SCAN+rVV10 is usually too narrow, so it needn't be nearer the real one than the gap without.", "The ground state's values with spin–orbit coupling are our DFT code's without it, plus the changes that VASP finds in r²SCAN, since our DFT code can't add it with our PAW files that hold 4f electrons in the core."], "caution": "Some of these results are doubtful; see the notes after them.", "values": {"refractive_index_at_long_wavelengths": 2.53, "electronic_permittivity": 6.42, "refractive_index_at_589_nm": 2.82, "refractive_index_at_589_nm_by_polarisation": {"along a": 2.96, "along b": 2.62, "along c": 2.87}, "birefringence_at_long_wavelengths": 0.17, "birefringence_at_589_nm": 0.334, "abbe_number": null, "onset_of_direct_absorption_at_1_per_μm_eV": 2.23, "onset_above_band_gap_eV": 0.17, "onset_of_direct_absorption_at_10_per_μm_eV": 2.84, "direct_absorption_at_589_nm_per_μm": 0.013, "efficiency_of_an_ideal_solar_cell_0.5_μm_thick_by_direct_absorption_percent": 15.4}, "structure": {"cell": {"a": 4.376, "b": 16.74, "c": 11.604}, "sites": [["Cs", "4c", 0, 0.2556, 0.25], ["Dy", "4a", 0, 0, 0], ["Zn", "4c", 0, 0.5402, 0.25], ["Te", "4c", 0, 0.9419, 0.25], ["Te", "8f", 0, 0.377, 0.557]], "relaxed_in": "r²SCAN+rVV10", "starting_structure": "a measured one from the Crystallography Open Database"}, "ground_state": {"method": "r²SCAN+rVV10", "program": "our DFT code", "energy_above_hull_meV_per_atom": 0, "magnetic_order_without_4f_moments": "none"}, "notes_on_the_results": {"notes": ["Every transition is moved up by 0.39 eV, which makes the least direct gap 2.09 eV, as in HSE06. The band gap in HSE06 is 2.06 eV, and without phonons nothing is absorbed between the two.", "The transition across r²SCAN+rVV10's least direct gap, at Γ, is weak: its Kane energy 2|p|²/m is 0.01 eV, as a mean over polarisations (0.03 along a, 0.00 along b and 0.00 along c). The first transition at that point whose mean Kane energy is 1 eV or more lies 0.43 eV higher.", "Some polarisation reaches 1 per μm at 2.19 eV, and at 2.85 eV all of them do, a spread of 0.66 eV. By axis, it is first reached at 2.19 eV along a, 2.52 eV along b and 2.85 eV along c.", "Up to 9 eV, the mean ε₂, smoothed, has peaks of 10 at 3.8 eV, 8.5 at 4.6 eV and 9.0 at 6.4 eV.", "Light of 589 nm lies above the direct gap, so the index there is the real part of a complex one, which we haven't tested and which can change fast with the wavelength. The mean index rises by 0.2900 from 656 to 486 nm, for an Abbe number of 6.3, which doesn't count, since the crystal absorbs at or near those wavelengths.", "Sunlight (AM1.5G) offers 13.2 mA/cm² above the band gap of 2.06 eV, of which a film 500 nm thick on a mirror, with no reflection at its front, absorbs 9.5. With only the radiative loss of a perfect absorber with that gap, a film's efficiency would be 15.4%.", "Spin–orbit coupling, which is left out, narrows the least direct gap by an estimated 0.23 eV, and may move the onsets by as much. The absorption at 589 nm could then be much stronger.", "The remaining notes are on the crystal's structure and ground state.", "The ground state's band edges weren't searched for again with spin–orbit coupling, so its gap with that may be too wide."], "on_the_method": {"known_error": "We have no test with 4f electrons held in the core, and in our tests on 54 other crystals with direct gaps over 1.2 eV, it missed the refractive index measured below the gap by 3% on average."}}, "run_times": {"this_property": ["Our DFT code, HSE06 single point with band energies (12 atoms, 24 k-points, bands at 3 k-points): 97 s on 16 vCPUs (AMD EPYC).", "Our DFT code, r²SCAN+rVV10 single point with independent-particle optics, 2 runs (12 atoms, 40 k-points): 78 s (1 k-point for the optics, 35 empty bands) and 21 min (83 empty bands) on 4 vCPUs (Intel Xeon).", "Together these used 1.9 vCPU-hours."]}}